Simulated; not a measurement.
{"material": "amorphous SiO₂/largely crystalline HfO₂ with an oxide layer of 75% Be and 25% Ce", "family": "dipole layers between amorphous silica and largely crystalline hafnia", "design": {"dopant": "Be", "codopant": "Ce", "share": 25}, "added_cations_1e14_per_cm2": {"Be": 5.44, "Ce": 1.81}, "method": "Learned potentials made this structure. NEP89 quenched the two films, and PET-MAD relaxed them, and then, with every mass set to 25 u, melted the middle of the stack at 5000 K, held it at 3200 K for 4.5 ps, cooled it to 1400 K in 9 ps and then to 100 K, and relaxed it. r²SCAN at 500 eV (PAW, Γ point, dipole correction) then relaxed it for up to 12 steps, towards 0.12 eV/Å. Atoms tagged 0 stayed where the potentials put them, and those tagged 2 moved as one body. The undoped stacks' and crystalline oxides' values were calculated beforehand in the DFT code, with the same PAW files. A threshold shift is the vacuum step of a blank, which is the same stack with a layer of HfO₂, less this stack's.", "check_against_measurements": "This method missed its check: for six elements, differences between mean shifts were 0.32 V off, where 0.25 was allowed and predicting no change gives 0.44. That supports a large change's direction, and not its size. The other quantities are unchecked. No measured shift was compared for Be. No measured shift was compared for Ce.", "limits": "There is no silicon channel, gate metal or fixed charge, and the layer was put at the interface by hand. The potentials have no explicit long-range electrostatics. PET-MAD's energies favour large dipoles more than r²SCAN's do, so it probably exaggerates differences between layers. The slab's free faces can set its gap. The melt's height is fixed by an assumed volume for each oxide, which the added thickness mostly repeats.", "note": "This is one small glass. Its step scatters from glass to glass by 0.6 to 1.2 V, depending on the layer, so only the mean of many is a prediction. A state's shares are as the DFT code divides it among the atoms, and another division would give other shares.", "zero_of_the_shifts": "The blank only adds HfO₂ to HfO₂, which should shift nothing, yet its vacuum step lies 0.26 ± 0.05 V from that of the stack with no layer, for an unknown cause. So the zero of these shifts is unsure by about that much, and those from the blank were mostly more negative than the measured ones. This layer's mean shift is negative from the blank and positive from the stack with no layer, so the calculation doesn't show which way it moves a threshold.", "threshold_shift_of_all_cells_V": {"mean": -0.1, "standard_error": 0.067, "cells": 124, "mean_from_the_stack_with_no_layer": 0.153}, "r2SCAN": {"vacuum_step_hafnia_less_silica_eV": -1.618, "slab_gap_eV": 2.098, "highest_filled_state_shares": {"O": 0.92, "Si": 0.01, "Hf": 0.01, "Be": 0.02, "Ce": 0.04}, "lowest_empty_state_shares": {"O": 0.04, "Si": 0.0, "Hf": 0.0, "Be": 0.0, "Ce": 0.96}, "threshold_shift_V": -0.288, "largest_force_left_eV_per_angstrom": 0.09, "dopants": {"Be": {"effective_coordination_number": 2.99, "oxygen_bond_angstrom": 1.556, "share_of_its_oxygens_on_Si": 0.35, "share_of_its_oxygens_on_Hf": 0.59}, "Ce": {"effective_coordination_number": 3.69, "oxygen_bond_angstrom": 2.134, "share_of_its_oxygens_on_Si": 0.33, "share_of_its_oxygens_on_Hf": 0.67}}, "Si_O_Si_bridges": 41, "oxygens_on_one_Si": 15, "O_O_bonds": 0}, "structure_from_the_learned_potentials": {"cell_angstrom": [10.5, 10.5, 28.0], "elements": "O O O O O Si O Si O O O O Si O Si O Si O Si O O O O Si O Si Si Si O Si O O O Si O Si Si O Si Si O O Si O O Si O Si O O O O O O O Si Si O O O O Si O O O O O O Si O O Si O Hf O O O O Hf Hf O O Hf O O Hf O O Hf O Hf O O O O O Hf O Hf O O O O O O O Hf O O O Hf Hf Hf O O Hf O Hf Hf O O O Hf Hf Hf O O O O O O Hf Hf Hf O O Hf O O O O O O Hf O Be O Be Ce Be O O O O O Be O Be O O Ce Be", "tags": "000101110101011001100000000101101110000000101101110011000101111110111101122221211211221121212222121122221221211221121212221111222112111211111212111111111111111111", "positions_angstrom": [[1.98, 3.914, 8.046], [7.871, 2.614, 8.164], [5.545, 5.747, 6.668], [4.647, 7.613, 10.146], [4.013, 0.08, 6.088], [1.602, 1.368, 13.91], [3.664, 5.115, 10.342], [0.918, 5.948, 11.5], [9.98, 6.447, 5.286], [7.162, 5.88, 11.583], [4.756, 4.007, 8.435], [10.079, 9.76, 11.43], [0.583, 4.335, 8.775], [6.534, 9.341, 10.532], [7.066, 8.322, 18.761], [0.914, 9.46, 9.025], [7.845, 2.907, 6.549], [3.03, 0.749, 13.29], [2.633, 1.086, 9.863], [8.814, 4.104, 6.027], [8.344, 1.584, 5.713], [6.611, 7.559, 8.345], [1.002, 4.284, 5.632], [5.262, 9.753, 6.704], [1.362, 9.98, 6.511], [8.335, 0.04, 6.236], [10.143, 5.045, 6.126], [10.395, 0.83, 11.325], [5.351, 8.254, 6.08], [10.041, 8.413, 12.277], [0.358, 1.266, 12.854], [2.798, 0.661, 8.339], [7.134, 3.951, 13.198], [6.355, 10.191, 11.934], [3.23, 10.382, 10.803], [9.176, 7.733, 5.924], [5.084, 4.227, 6.866], [10.095, 8.07, 7.221], [2.203, 3.553, 6.458], [0.196, 9.522, 7.576], [6.27, 3.27, 6.298], [4.989, 9.603, 8.291], [4.045, 0.245, 12.142], [9.394, 0.018, 7.491], [9.062, 1.387, 10.555], [4.42, 3.75, 9.973], [2.123, 1.965, 6.153], [3.354, 6.681, 10.31], [4.958, 9.48, 12.751], [5.701, 3.662, 10.933], [6.756, 10.362, 6.575], [8.835, 9.25, 5.307], [2.192, 7.174, 9.354], [4.498, 10.445, 17.61], [10.26, 2.956, 8.948], [2.582, 0.539, 6.74], [6.294, 7.138, 6.797], [7.56, 10.456, 12.899], [7.734, 7.048, 6.116], [2.469, 6.609, 11.798], [8.24, 3.76, 10.564], [7.066, 4.276, 11.562], [8.658, 7.946, 12.98], [5.681, 7.674, 15.289], [0.489, 5.139, 12.786], [10.331, 5.324, 7.729], [3.469, 2.452, 10.181], [0.807, 4.994, 10.218], [8.792, 2.641, 9.537], [5.408, 1.035, 11.69], [3.7, 4.014, 6.049], [5.711, 8.546, 9.342], [0.503, 8.44, 13.589], [1.732, 7.242, 21.186], [5.229, 0.559, 22.714], [10.481, 0.873, 20.888], [5.228, 3.366, 22.652], [2.77, 5.195, 14.046], [8.732, 1.992, 21.181], [9.541, 8.214, 14.964], [0.145, 7.372, 11.089], [1.729, 0.56, 22.709], [3.461, 3.714, 18.576], [6.565, 1.956, 17.192], [5.233, 8.619, 22.66], [5.232, 7.243, 21.191], [4.812, 6.505, 12.903], [1.858, 2.97, 14.2], [3.482, 9.908, 22.286], [1.69, 7.39, 18.928], [10.483, 9.91, 22.284], [8.097, 1.707, 15.136], [3.481, 0.874, 20.894], [8.732, 5.807, 22.711], [5.227, 5.806, 22.714], [6.985, 8.651, 20.709], [1.364, 1.182, 17.29], [10.481, 6.126, 20.892], [3.587, 3.838, 15.36], [3.72, 7.893, 16.916], [1.73, 5.806, 22.707], [3.481, 6.126, 20.891], [1.728, 3.366, 22.647], [6.981, 6.127, 20.899], [7.643, 4.314, 16.657], [3.475, 3.396, 20.697], [10.479, 4.655, 22.276], [4.965, 2.538, 14.846], [10.481, 8.646, 20.706], [10.12, 7.818, 16.864], [10.436, 3.689, 18.621], [3.477, 4.656, 22.278], [5.23, 1.992, 21.185], [8.606, 2.144, 18.961], [3.324, 5.148, 16.978], [6.983, 9.909, 22.29], [5.082, 2.234, 19.079], [1.73, 1.991, 21.178], [8.349, 0.789, 17.059], [1.734, 8.617, 22.655], [8.73, 3.368, 22.65], [10.476, 3.397, 20.693], [5.1, 6.329, 16.885], [8.751, 6.054, 17.226], [0.096, 8.757, 18.558], [10.084, 0.007, 17.764], [6.979, 3.4, 20.699], [6.981, 0.877, 20.9], [8.733, 8.618, 22.663], [8.657, 9.874, 15.44], [7.332, 9.786, 18.102], [6.979, 4.657, 22.283], [7.006, 3.523, 18.545], [3.578, 8.945, 18.57], [8.691, 7.719, 19.088], [8.736, 0.56, 22.711], [6.792, 3.208, 15.088], [1.664, 2.203, 19.069], [5.343, 4.792, 18.419], [5.395, 7.944, 19.095], [3.013, 2.568, 16.919], [3.49, 8.65, 20.704], [8.649, 4.773, 18.89], [8.732, 7.246, 21.192], [10.374, 2.462, 17.031], [3.387, 6.137, 13.044], [0.182, 5.399, 17.441], [7.682, 0.262, 14.447], [6.694, 6.523, 13.568], [1.508, 4.405, 13.634], [6.974, 7.084, 17.57], [1.501, 0.598, 15.325], [1.848, 9.932, 18.376], [6.199, 10.479, 15.175], [8.496, 6.514, 15.232], [1.459, 5.942, 18.213], [1.786, 4.717, 19.084], [1.088, 8.131, 9.675], [1.149, 1.31, 10.43], [5.4, 5.014, 15.37], [4.603, 9.506, 15.324], [5.337, 1.229, 17.905]]}, "structure_after_r2SCAN": {"cell_angstrom": [10.5, 10.5, 28.0], "elements": "O O O O O Si O Si O O O O Si O Si O Si O Si O O O O Si O Si Si Si O Si O O O Si O Si Si O Si Si O O Si O O Si O Si O O O O O O O Si Si O O O O Si O O O O O O Si O O Si O Hf O O O O Hf Hf O O Hf O O Hf O O Hf O Hf O O O O O Hf O Hf O O O O O O O Hf O O O Hf Hf Hf O O Hf O Hf Hf O O O Hf Hf Hf O O O O O O Hf Hf Hf O O Hf O O O O O O Hf O Be O Be Ce Be O O O O O Be O Be O O Ce Be", "tags": "000101110101011001100000000101101110000000101101110011000101111110111101122221211211221121212222121122221221211221121212221111222112111211111212111111111111111111", "positions_angstrom": [[1.98, 3.914, 8.046], [7.871, 2.614, 8.164], [5.545, 5.747, 6.668], [4.588, 7.619, 10.088], [4.013, 0.08, 6.088], [1.56, 1.412, 13.789], [3.658, 5.118, 10.361], [0.857, 5.983, 11.449], [9.98, 6.447, 5.286], [7.001, 5.943, 11.413], [4.756, 4.007, 8.435], [10.0, 9.781, 11.3], [0.583, 4.335, 8.775], [6.525, 9.305, 10.501], [6.978, 8.346, 18.581], [0.914, 9.46, 9.025], [7.845, 2.907, 6.549], [3.002, 0.861, 13.159], [2.588, 1.096, 9.845], [8.814, 4.104, 6.027], [8.344, 1.584, 5.713], [6.611, 7.559, 8.345], [1.002, 4.284, 5.632], [5.262, 9.753, 6.704], [1.362, 9.98, 6.511], [8.335, 0.04, 6.236], [10.143, 5.045, 6.126], [10.333, 0.846, 11.26], [5.351, 8.254, 6.08], [9.988, 8.428, 12.121], [0.286, 1.256, 12.79], [2.798, 0.661, 8.339], [7.143, 4.056, 13.081], [6.325, 10.213, 11.849], [3.187, 10.376, 10.756], [9.176, 7.733, 5.924], [5.084, 4.227, 6.866], [10.095, 8.07, 7.221], [2.203, 3.553, 6.458], [0.196, 9.522, 7.576], [6.27, 3.27, 6.298], [4.989, 9.603, 8.291], [4.026, 0.303, 12.051], [9.394, 0.018, 7.491], [8.994, 1.441, 10.547], [4.388, 3.744, 9.961], [2.123, 1.965, 6.153], [3.305, 6.674, 10.232], [4.93, 9.549, 12.691], [5.691, 3.624, 10.888], [6.756, 10.362, 6.575], [8.835, 9.25, 5.307], [2.163, 7.12, 9.228], [4.411, 10.482, 17.443], [10.26, 2.956, 8.948], [2.582, 0.539, 6.74], [6.294, 7.138, 6.797], [7.546, 10.484, 12.786], [7.734, 7.048, 6.116], [2.398, 6.664, 11.706], [8.247, 3.855, 10.495], [7.031, 4.339, 11.45], [8.606, 7.957, 12.814], [5.646, 7.735, 15.182], [0.382, 5.236, 12.758], [10.331, 5.324, 7.729], [3.412, 2.469, 10.189], [0.812, 4.966, 10.222], [8.781, 2.686, 9.52], [5.395, 1.048, 11.547], [3.7, 4.014, 6.049], [5.69, 8.528, 9.32], [0.463, 8.453, 13.426], [1.642, 7.271, 20.985], [5.14, 0.588, 22.512], [10.392, 0.902, 20.686], [5.139, 3.395, 22.45], [2.71, 5.225, 13.902], [8.643, 2.021, 20.98], [9.49, 8.239, 14.8], [0.093, 7.381, 10.947], [1.64, 0.588, 22.508], [3.382, 3.754, 18.387], [6.464, 2.011, 16.991], [5.144, 8.648, 22.458], [5.143, 7.272, 20.989], [4.705, 6.683, 12.846], [1.771, 3.013, 14.076], [3.393, 9.937, 22.084], [1.601, 7.423, 18.736], [10.394, 9.939, 22.082], [8.057, 1.754, 14.971], [3.392, 0.903, 20.692], [8.642, 5.836, 22.51], [5.137, 5.835, 22.512], [6.896, 8.68, 20.507], [1.293, 1.222, 17.12], [10.392, 6.155, 20.69], [3.548, 3.862, 15.178], [3.637, 7.93, 16.732], [1.64, 5.835, 22.506], [3.392, 6.155, 20.69], [1.638, 3.396, 22.445], [6.891, 6.156, 20.697], [7.583, 4.359, 16.481], [3.385, 3.425, 20.495], [10.389, 4.684, 22.074], [4.924, 2.59, 14.607], [10.392, 8.676, 20.504], [10.057, 7.862, 16.689], [10.362, 3.733, 18.423], [3.388, 4.685, 22.076], [5.141, 2.021, 20.983], [8.517, 2.168, 18.747], [3.261, 5.177, 16.796], [6.893, 9.938, 22.088], [4.993, 2.264, 18.887], [1.641, 2.02, 20.976], [8.235, 0.799, 16.888], [1.645, 8.646, 22.454], [8.64, 3.397, 22.449], [10.387, 3.426, 20.492], [5.022, 6.361, 16.712], [8.678, 6.089, 17.046], [0.015, 8.814, 18.371], [9.992, 0.066, 17.601], [6.89, 3.429, 20.497], [6.892, 0.906, 20.698], [8.644, 8.648, 22.462], [8.626, 9.9, 15.276], [7.224, 9.808, 17.915], [6.89, 4.686, 22.081], [6.928, 3.565, 18.356], [3.485, 8.976, 18.384], [8.605, 7.768, 18.899], [8.647, 0.589, 22.509], [6.75, 3.251, 14.923], [1.592, 2.243, 18.876], [5.268, 4.824, 18.25], [5.302, 7.967, 18.897], [2.981, 2.585, 16.736], [3.4, 8.679, 20.502], [8.57, 4.809, 18.712], [8.643, 7.274, 20.99], [10.345, 2.529, 16.834], [3.315, 6.206, 12.941], [0.104, 5.445, 17.257], [7.658, 0.311, 14.309], [6.627, 6.586, 13.422], [1.417, 4.461, 13.554], [6.898, 7.097, 17.412], [1.484, 0.602, 15.178], [1.762, 9.956, 18.162], [6.197, 10.515, 15.076], [8.41, 6.568, 15.072], [1.368, 5.984, 18.037], [1.705, 4.761, 18.899], [1.071, 8.086, 9.58], [1.098, 1.317, 10.384], [5.349, 5.054, 15.208], [4.566, 9.54, 15.191], [5.232, 1.289, 17.697]]}, "run_times": ["melt and quench of 2 cells with the learned potential PET-MAD, 64 runs (162 atoms): 1,854 to 4,591 s each on 4 vCPUs (AMD EPYC, Intel Xeon).", "r²SCAN relaxation, 128 runs (162 atoms): 320 to 6,192 s each on 16 vCPUs (AMD EPYC, Intel Xeon).", "HSE06 single point, 4 runs (162 atoms): 455 to 1,738 s each on 16 vCPUs (AMD EPYC, Intel Xeon)."]}